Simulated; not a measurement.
{"formula": "RbCuIrCl6", "space_group": "C2", "property": "magnetic ground state among collinear orders", "method": {"name": "r²SCAN+rVV10", "program": "dft", "known_error": "On insulators without a U in our tests, it told rightly whether a magnet has a net moment or is an antiferromagnet in 124 of 135, missed measured ordered moments by 0.4 μB on average, and gave an order to 9 of 22 that really have none. Its competing phases and elements may have used any of our builds. Put on one zero, their energies agreed within 0.13 meV per atom in nine of ten, but about one magnetic run in fifty ended in another state."}, "notes": ["The moments are spins alone, and a site's is that within a sphere whose radius is about 0.4 of its atom's shortest bond.", "A label such as Cl1 counts that element's sites, in the structure's order.", "The values with spin–orbit coupling rest on a further run, with no atom moved and the spins started along c. All the others leave it out.", "r²SCAN binds monovalent Cu in halides too weakly against divalent Cu and the metal, by 0.3 to 0.5 eV for each Cu atom in our tests against measurement. So it makes the real CuCl, CuBr and CuI unstable, and halides with less Cu too stable.", "Without a U, the gap in r²SCAN+rVV10 of a compound with moments on an open d shell can be several times too narrow."], "caution": "Some of these results are doubtful; see the notes after them.", "values": {"magnetic_order": "ferromagnetic", "kind_of_order_is_decided_in_this_method": false, "net_moment_μB_per_formula_unit": 1.0, "magnetisation_T": 0.048, "site_moments_μB": {"Cu": 0.54, "Ir": 0.09, "Cl1": 0.06, "Cl3": 0.08}, "with_spin_orbit": {"sizes_of_spin_moments_μB": {"Cu": 0.53}, "net_spin_moment_μB_per_formula_unit": 0.97}, "without_it_on_the_same_k_points": {"sizes_of_spin_moments_μB": {"Cu": 0.54}, "net_spin_moment_μB_per_formula_unit": 1.0}, "list_of_orders_from_another_structure_or_filling": [{"order": "spins opposed in 2/3 of the Cu–Cu pairs at 6.18 Å and all at 7.33 Å", "energy_meV_per_magnetic_atom": -14.7}, {"order": "spins opposed in 2/3 of the Cu–Cu pairs at 6.18 Å and none at 7.33 Å", "energy_meV_per_magnetic_atom": -14.2}, {"order": "parallel spins", "energy_meV_per_magnetic_atom": 0}, {"order": "spins opposed in none of the Cu–Cu pairs at 6.18 Å and all at 7.33 Å", "energy_meV_per_magnetic_atom": 2.3}]}, "structure": {"cell": {"a": 6.328, "b": 10.436, "c": 7.327, "beta": 91.91}, "sites": [["Rb", "2a", 0, 0, 0], ["Cu", "2b", 0, 0.6864, 0.5], ["Ir", "2b", 0, 0.3526, 0.5], ["Cl", "4c", 0.1346, 0.5209, 0.6851], ["Cl", "4c", 0.1572, 0.2024, 0.6989], ["Cl", "4c", 0.1901, 0.8431, 0.6629]], "relaxed_in": "r²SCAN+rVV10", "starting_structure": "a calculated one from the Alexandria database"}, "ground_state": {"method": "r²SCAN+rVV10", "program": "dft", "energy_above_hull_meV_per_atom": 46}, "notes_on_the_results": {"notes": ["By their coarse meshes of k-points, the list's energies can be several meV off.", "The runs in the list of orders had another structure, spin state or filling of the orbitals than the ground state, so their energies don't measure the coupling of its spins.", "The crystal's relaxation began in space group P312 with 9 atoms in the primitive cell, and didn't keep that symmetry.", "The magnetic order is undecided, since the lowest states are too close to rank with confidence. One of them has opposed spins and no net moment, and the values are for another.", "This is the lowest state found from 13 collinear starts. The list's distances and energies, per Cu, are from rougher runs with fewer k-points, on the structure to which parallel spins first relaxed. With the two compared states relaxed and with the full k-points, the best other state (spins opposed in 2/3 of the pairs at 6.18 Å and none at 7.33 Å) lies 0.7 meV per Cu higher. The list leaves out further states, from −7.2 up. In the list, the states at −14.2, 0 and +2.3 are metals.", "Parallel spins gain 140 meV per Cu on leaving the crystal's symmetry, under which the electrons share a degenerate level's orbitals equally. That comes from filling some of those orbitals rather than others, together with the distortion, and mostly from the filling if the atoms hardly move."]}}